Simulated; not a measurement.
{"material": "amorphous SiO₂/largely crystalline HfO₂ with an oxide layer of 50% Sc and 50% V", "family": "dipole layers between amorphous silica and largely crystalline hafnia", "design": {"dopant": "Sc", "codopant": "V", "share": 50}, "added_cations_1e14_per_cm2": {"Sc": 3.63, "V": 3.63}, "method": "Learned potentials made this structure. NEP89 quenched the two films, and PET-MAD relaxed them, and then, with every mass set to 25 u, melted the middle of the stack at 5000 K, held it at 3200 K for 4.5 ps, cooled it to 1400 K in 9 ps and then to 100 K, and relaxed it. r²SCAN at 500 eV (PAW, Γ point, dipole correction) then relaxed it for up to 12 steps, towards 0.12 eV/Å. Atoms tagged 0 stayed where the potentials put them, and those tagged 2 moved as one body. The undoped stacks' and crystalline oxides' values were calculated beforehand in the DFT code, with the same PAW files. A threshold shift is the vacuum step of a blank, which is the same stack with a layer of HfO₂, less this stack's.", "check_against_measurements": "This method missed its check: for six elements, differences between mean shifts were 0.32 V off, where 0.25 was allowed and predicting no change gives 0.44. That supports a large change's direction, and not its size. The other quantities are unchecked. Measured with Sc alone, in other stacks: −0.05 V for a whole film of its oxide, with fixed charge taken out (Adachi et al., ECS Transactions 11(4), 157, 2007). No measured shift was compared for V.", "limits": "There is no silicon channel, gate metal or fixed charge, and the layer was put at the interface by hand. The potentials have no explicit long-range electrostatics. PET-MAD's energies favour large dipoles more than r²SCAN's do, so it probably exaggerates differences between layers. The slab's free faces can set its gap. The melt's height is fixed by an assumed volume for each oxide, which the added thickness mostly repeats.", "note": "This is one small glass. Its step scatters from glass to glass by 0.6 to 1.2 V, depending on the layer, so only the mean of many is a prediction. A state's shares are as the DFT code divides it among the atoms, and another division would give other shares.", "zero_of_the_shifts": "The blank only adds HfO₂ to HfO₂, which should shift nothing, yet its vacuum step lies 0.26 ± 0.05 V from that of the stack with no layer, for an unknown cause. So the zero of these shifts is unsure by about that much, and those from the blank were mostly more negative than the measured ones. This layer's mean shift is negative from the blank and positive from the stack with no layer, so the calculation doesn't show which way it moves a threshold.", "threshold_shift_of_all_cells_V": {"mean": -0.174, "standard_error": 0.071, "cells": 126, "mean_from_the_stack_with_no_layer": 0.092}, "r2SCAN": {"vacuum_step_hafnia_less_silica_eV": -2.216, "slab_gap_eV": 2.224, "highest_filled_state_shares": {"Si": 0.03, "O": 0.94, "Hf": 0.0, "Sc": 0.02, "V": 0.0}, "lowest_empty_state_shares": {"Si": 0.0, "O": 0.26, "Hf": 0.05, "Sc": 0.0, "V": 0.69}, "threshold_shift_V": 0.375, "largest_force_left_eV_per_angstrom": 0.116, "dopants": {"Sc": {"effective_coordination_number": 4.84, "oxygen_bond_angstrom": 2.079, "share_of_its_oxygens_on_Si": 0.33, "share_of_its_oxygens_on_Hf": 0.56}, "V": {"effective_coordination_number": 3.91, "oxygen_bond_angstrom": 1.732, "share_of_its_oxygens_on_Si": 0.06, "share_of_its_oxygens_on_Hf": 0.65}}, "Si_O_Si_bridges": 44, "oxygens_on_one_Si": 8, "O_O_bonds": 0}, "structure_from_the_learned_potentials": {"cell_angstrom": [10.5, 10.5, 30.0], "elements": "Si O O O O Si Si O O O Si O Si O O Si Si O Si Si O O O O O O O Si O O Si O O O O O O O Si O Si Si O O Si O Si O O O O Si O O O O Si O O O Si O O Si O O Si O O Si Si Si O O O O Hf O O Hf Hf O O O O O Hf O O O O O Hf O O O Hf O O O O O O Hf O O Hf Hf Hf O O O O O Hf O O Hf Hf Hf O O Hf O O Hf O O O O Hf Hf O O Hf O Hf O Hf Hf O Hf Hf O Sc O V O Sc O O Sc O O O O V O O O O O O Sc V O O V", "tags": "111110100100100011010101010011010011110010011010100100100001111001011011112111211211121112121122212211112122121221111112222221212122112222122222111111111111111111111111", "positions_angstrom": [[4.806, 2.661, 11.122], [8.518, 3.948, 10.684], [2.936, 8.057, 14.408], [1.845, 6.102, 16.242], [10.318, 4.645, 12.579], [1.683, 9.349, 6.201], [9.07, 7.094, 9.779], [3.358, 4.165, 8.797], [4.925, 0.256, 5.959], [8.283, 8.43, 10.211], [9.61, 0.079, 6.386], [5.833, 0.377, 8.426], [2.682, 9.536, 13.765], [0.012, 7.313, 9.078], [5.95, 8.423, 5.629], [5.747, 9.278, 8.696], [7.918, 2.517, 10.245], [4.446, 4.202, 11.387], [7.364, 8.308, 6.474], [4.38, 1.466, 14.027], [2.105, 6.207, 8.045], [1.905, 3.435, 12.966], [8.967, 1.576, 6.208], [4.408, 7.117, 16.587], [4.511, 8.769, 7.75], [5.769, 8.947, 10.29], [7.072, 8.589, 8.057], [4.584, 9.181, 6.156], [9.063, 0.991, 13.633], [1.191, 1.16, 12.113], [1.116, 0.447, 8.506], [4.73, 1.941, 12.544], [8.209, 4.13, 6.898], [3.106, 8.949, 5.478], [7.63, 5.142, 12.818], [2.507, 5.815, 12.553], [8.819, 1.449, 11.033], [7.401, 10.119, 12.08], [8.014, 2.541, 7.13], [8.266, 6.064, 8.798], [6.607, 6.345, 13.253], [0.682, 6.831, 7.673], [0.907, 7.991, 6.595], [10.023, 9.721, 11.853], [7.09, 8.758, 11.257], [1.533, 2.036, 8.491], [8.871, 0.321, 12.175], [8.243, 2.182, 8.702], [1.519, 4.87, 10.436], [2.145, 10.183, 7.513], [6.48, 2.259, 6.722], [1.044, 10.202, 11.512], [10.131, 0.107, 7.943], [10.202, 5.732, 7.017], [4.084, 10.362, 13.797], [7.892, 6.78, 6.304], [8.597, 5.654, 7.248], [3.987, 2.076, 7.531], [8.492, 9.428, 6.066], [9.3, 6.394, 11.186], [1.402, 4.678, 12.094], [3.7, 6.371, 10.288], [6.321, 2.496, 10.543], [5.31, 1.259, 7.163], [0.48, 10.253, 5.507], [3.707, 2.001, 10.119], [3.064, 2.584, 8.729], [1.3, 10.227, 9.927], [7.03, 7.664, 12.428], [2.675, 5.5, 9.364], [3.94, 5.687, 11.782], [8.918, 4.991, 11.838], [3.655, 5.356, 20.846], [7.012, 0.129, 20.891], [2.011, 9.295, 22.708], [5.524, 3.436, 19.048], [7.532, 4.182, 18.969], [0.236, 0.151, 20.93], [9.009, 9.295, 22.707], [5.651, 9.496, 19.99], [2.144, 7.461, 20.554], [3.761, 8.969, 24.521], [6.634, 6.361, 14.862], [0.936, 2.317, 16.081], [0.616, 2.533, 20.308], [2.006, 1.322, 22.507], [5.306, 2.466, 17.22], [4.233, 7.942, 20.301], [6.151, 5.94, 18.509], [5.51, 4.043, 22.707], [4.428, 4.253, 16.328], [9.011, 4.047, 22.71], [5.436, 6.325, 20.338], [2.38, 8.912, 16.854], [3.759, 1.276, 24.461], [0.259, 6.528, 24.471], [3.761, 10.408, 22.99], [9.167, 2.874, 18.47], [7.26, 6.527, 24.466], [2.011, 4.047, 22.705], [1.987, 9.284, 19.771], [7.497, 2.643, 20.385], [6.987, 7.869, 20.416], [5.379, 1.984, 20.475], [0.262, 3.717, 24.52], [9.0, 5.785, 18.839], [5.51, 7.822, 24.097], [0.259, 10.41, 22.991], [1.855, 4.204, 20.043], [7.258, 3.717, 24.522], [0.404, 5.284, 20.941], [0.259, 8.97, 24.52], [9.008, 1.323, 22.51], [3.979, 0.138, 20.905], [5.838, 5.636, 16.519], [6.181, 8.941, 18.095], [8.868, 2.386, 15.824], [9.267, 1.565, 20.264], [8.766, 6.906, 20.465], [9.009, 7.823, 24.097], [9.011, 6.574, 22.513], [3.761, 6.527, 24.469], [5.509, 2.571, 24.096], [5.507, 1.322, 22.51], [0.259, 1.277, 24.463], [2.074, 0.934, 20.292], [7.258, 8.968, 24.521], [3.289, 2.623, 20.359], [5.508, 6.57, 22.513], [9.907, 4.698, 16.416], [9.01, 2.572, 24.096], [2.009, 7.824, 24.1], [1.296, 4.096, 18.088], [7.261, 5.313, 20.843], [0.26, 5.162, 22.998], [5.511, 9.293, 22.704], [3.761, 5.16, 22.995], [7.26, 1.276, 24.467], [2.36, 0.591, 16.588], [7.26, 5.159, 22.995], [2.009, 6.574, 22.516], [2.01, 2.572, 24.092], [7.261, 10.41, 22.993], [3.76, 3.718, 24.52], [7.555, 1.08, 14.978], [10.488, 8.285, 17.861], [6.021, 10.084, 16.842], [1.936, 6.29, 19.054], [0.381, 6.025, 17.765], [1.639, 10.41, 14.71], [5.308, 0.829, 18.9], [2.46, 3.797, 16.407], [5.676, 1.9, 14.935], [10.463, 8.014, 20.377], [9.26, 10.422, 18.984], [5.058, 6.219, 12.789], [0.19, 9.43, 19.043], [6.905, 3.929, 17.013], [3.275, 2.247, 17.447], [3.073, 2.043, 14.83], [1.268, 0.493, 18.319], [4.393, 0.104, 16.56], [2.115, 9.242, 12.279], [1.068, 1.922, 13.844], [9.942, 3.094, 16.845], [6.786, 9.677, 15.409], [6.931, 1.084, 17.018], [2.861, 7.525, 16.064]]}, "structure_after_r2SCAN": {"cell_angstrom": [10.5, 10.5, 30.0], "elements": "Si O O O O Si Si O O O Si O Si O O Si Si O Si Si O O O O O O O Si O O Si O O O O O O O Si O Si Si O O Si O Si O O O O Si O O O O Si O O O Si O O Si O O Si O O Si Si Si O O O O Hf O O Hf Hf O O O O O Hf O O O O O Hf O O O Hf O O O O O O Hf O O Hf Hf Hf O O O O O Hf O O Hf Hf Hf O O Hf O O Hf O O O O Hf Hf O O Hf O Hf O Hf Hf O Hf Hf O Sc O V O Sc O O Sc O O O O V O O O O O O Sc V O O V", "tags": "111110100100100011010101010011010011110010011010100100100001111001011011112111211211121112121122212211112122121221111112222221212122112222122222111111111111111111111111", "positions_angstrom": [[4.844, 2.66, 11.105], [8.608, 3.936, 10.655], [3.107, 7.975, 14.353], [2.019, 6.018, 16.191], [10.348, 4.661, 12.581], [1.683, 9.349, 6.201], [9.072, 7.099, 9.771], [3.358, 4.165, 8.797], [4.925, 0.256, 5.959], [8.305, 8.443, 10.212], [9.61, 0.079, 6.386], [5.833, 0.377, 8.426], [2.82, 9.451, 13.707], [0.012, 7.313, 9.078], [5.95, 8.423, 5.629], [5.747, 9.278, 8.696], [7.96, 2.525, 10.24], [4.451, 4.186, 11.402], [7.364, 8.308, 6.474], [4.531, 1.372, 13.98], [2.105, 6.207, 8.045], [1.909, 3.448, 13.056], [8.967, 1.576, 6.208], [4.578, 6.999, 16.546], [4.511, 8.769, 7.75], [5.79, 8.968, 10.301], [7.072, 8.589, 8.057], [4.584, 9.181, 6.156], [9.228, 0.959, 13.595], [1.32, 1.116, 12.097], [1.116, 0.447, 8.506], [4.804, 1.914, 12.513], [8.209, 4.13, 6.898], [3.106, 8.949, 5.478], [7.647, 5.128, 12.746], [2.547, 5.802, 12.565], [8.861, 1.445, 11.02], [7.477, 10.119, 12.098], [8.014, 2.541, 7.13], [8.266, 6.064, 8.798], [6.651, 6.335, 13.212], [0.682, 6.831, 7.673], [0.907, 7.991, 6.595], [10.106, 9.702, 11.823], [7.114, 8.774, 11.258], [1.533, 2.036, 8.491], [8.959, 0.304, 12.138], [8.243, 2.182, 8.702], [1.544, 4.859, 10.462], [2.145, 10.183, 7.513], [6.48, 2.259, 6.722], [1.133, 10.161, 11.49], [10.131, 0.107, 7.943], [10.202, 5.732, 7.017], [4.225, 10.274, 13.729], [7.892, 6.78, 6.304], [8.597, 5.654, 7.248], [3.987, 2.076, 7.531], [8.492, 9.428, 6.066], [9.325, 6.404, 11.178], [1.434, 4.672, 12.124], [3.712, 6.363, 10.287], [6.367, 2.535, 10.544], [5.31, 1.259, 7.163], [0.48, 10.253, 5.507], [3.734, 2.007, 10.113], [3.064, 2.584, 8.729], [1.345, 10.207, 9.906], [7.061, 7.68, 12.431], [2.675, 5.5, 9.364], [3.967, 5.679, 11.773], [8.964, 4.99, 11.808], [3.874, 5.231, 20.804], [7.21, 0.013, 20.845], [2.235, 9.179, 22.663], [5.736, 3.308, 19.009], [7.744, 4.067, 18.915], [0.463, 0.02, 20.88], [9.234, 9.179, 22.661], [5.861, 9.358, 19.949], [2.348, 7.342, 20.499], [3.985, 8.853, 24.475], [6.734, 6.307, 14.823], [1.129, 2.186, 16.057], [0.846, 2.409, 20.27], [2.231, 1.207, 22.461], [5.501, 2.344, 17.18], [4.448, 7.813, 20.256], [6.351, 5.817, 18.462], [5.734, 3.928, 22.661], [4.626, 4.135, 16.282], [9.235, 3.931, 22.664], [5.649, 6.193, 20.289], [2.563, 8.812, 16.806], [3.984, 1.16, 24.415], [0.483, 6.412, 24.426], [3.986, 10.292, 22.945], [9.391, 2.758, 18.454], [7.485, 6.411, 24.421], [2.236, 3.931, 22.66], [2.209, 9.16, 19.706], [7.716, 2.521, 20.337], [7.2, 7.744, 20.373], [5.613, 1.845, 20.421], [0.487, 3.601, 24.474], [9.209, 5.668, 18.804], [5.734, 7.707, 24.051], [0.483, 10.294, 22.946], [2.076, 4.077, 19.989], [7.483, 3.602, 24.476], [0.634, 5.163, 20.895], [0.484, 8.855, 24.474], [9.232, 1.208, 22.464], [4.203, 0.016, 20.861], [6.014, 5.521, 16.478], [6.383, 8.803, 18.054], [9.072, 2.235, 15.825], [9.494, 1.456, 20.216], [8.984, 6.792, 20.42], [9.234, 7.708, 24.052], [9.236, 6.459, 22.467], [3.986, 6.411, 24.423], [5.734, 2.456, 24.051], [5.732, 1.206, 22.465], [0.484, 1.161, 24.418], [2.3, 0.814, 20.234], [7.482, 8.852, 24.476], [3.508, 2.495, 20.293], [5.732, 6.454, 22.468], [10.098, 4.564, 16.382], [9.234, 2.456, 24.05], [2.233, 7.708, 24.055], [1.5, 3.981, 18.034], [7.478, 5.196, 20.8], [0.485, 5.046, 22.952], [5.735, 9.178, 22.659], [3.985, 5.045, 22.95], [7.485, 1.16, 24.422], [2.549, 0.481, 16.538], [7.485, 5.043, 22.949], [2.233, 6.459, 22.47], [2.234, 2.456, 24.047], [7.486, 10.294, 22.948], [3.984, 3.602, 24.475], [7.731, 0.956, 14.957], [10.692, 8.164, 17.842], [6.21, 9.973, 16.824], [2.147, 6.175, 19.002], [0.583, 5.902, 17.711], [1.796, 10.314, 14.672], [5.518, 0.694, 18.844], [2.67, 3.668, 16.326], [5.853, 1.759, 14.876], [10.685, 7.888, 20.349], [9.479, 10.308, 18.952], [5.1, 6.216, 12.763], [0.412, 9.318, 19.007], [7.11, 3.818, 16.966], [3.472, 2.137, 17.398], [3.236, 1.949, 14.799], [1.471, 0.391, 18.279], [4.588, 0.003, 16.513], [2.207, 9.183, 12.235], [1.157, 1.841, 13.831], [10.153, 2.965, 16.824], [6.981, 9.557, 15.397], [7.125, 0.976, 16.983], [3.039, 7.428, 16.006]]}, "run_times": ["melt and quench of 2 cells with the learned potential PET-MAD, 64 runs (168 atoms): 1,994 to 5,073 s each on 4 vCPUs (AMD EPYC, Intel Xeon).", "r²SCAN relaxation, 128 runs (168 atoms): 128 to 999 s each on 16 vCPUs (AMD EPYC, Intel Xeon).", "HSE06 single point, 4 runs (168 atoms): 721 to 1,553 s each on 16 vCPUs (AMD EPYC, Intel Xeon)."]}